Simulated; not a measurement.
{"formula": "Sr3W2O9", "space_group": "R-3c", "property": "band gap under pressure", "method": {"name": "r²SCAN, from cells of slightly less and more volume with the shape and atoms relaxed, at 0 K", "program": "dft", "known_error": "In our tests of r²SCAN on nine mostly stiff crystals without moments, the gap's dE/d ln V was on average 1.0 eV from the measured one and its dE/dP 7 meV per GPa, though a soft crystal's error per GPa can be many times that."}, "notes": ["The slopes leave out spin–orbit coupling, which can change them.", "The remaining notes are on the crystal's structure and ground state.", "In a wide-gap oxide of Ti, V, Nb, Ta, Mo or W, the gap in r²SCAN is typically 0 to 15% below the measured edge of absorption, by our tests."], "caution": "Some of these results are doubtful; see the notes after them.", "values": {"gap_slope_with_pressure_meV_per_GPa": -14.2, "gap_slope_with_log_volume_eV": 1.18, "least_direct_gap_slope_with_log_volume_eV": 1.32, "hydrostatic_bulk_modulus_GPa": 83.4}, "structure": {"cell": {"a": 9.769, "c": 13.559}, "sites": [["Sr", "18e", 0.3253, 0, 0.25], ["W", "12c", 0, 0, 0.1424], ["O", "18e", 0.8493, 0, 0.25], ["O", "36f", 0.005, 0.1706, 0.4132]], "relaxed_in": "r²SCAN", "starting_structure": "a calculated one from the Materials Project"}, "ground_state": {"method": "r²SCAN", "program": "dft", "energy_above_hull_meV_per_atom": 70, "band_gap_eV": 3.86, "band_gap_with_spin_orbit_eV": 3.8, "magnetic_order": "none"}, "notes_on_the_results": {"notes": ["With 2% less and more volume (steps of 0.02 in ln V), and the shape and atoms relaxed, the pressure changes by +1.79 and −1.55 GPa, which is a bulk modulus of 83.4 GPa. Each 1% of volume changes a by 0.29% and c by 0.42%.", "The r²SCAN gap changes by −23 meV when squeezed and by +24 meV when stretched, so dE/d ln V is 1.18 eV and dE/dP is −14.2 meV per GPa.", "The least direct gap changes by −27 meV when squeezed and by +26 meV when stretched, so its dE/d ln V is 1.32 eV and its dE/dP is −15.8 meV per GPa.", "In this method a strain lowers the structure's energy, so it is mechanically unstable, and these results are for it with its symmetry kept."]}, "run_times": {"this_property": ["r²SCAN relaxation in a fixed cell, 5 runs (28 atoms, 108 k-points): from 7 s (1 step) to 19 s (5 steps) on 16 vCPUs (AMD EPYC), summing to 74 s.", "r²SCAN single point with band energies, 3 runs (28 atoms, 32 k-points, bands at 27 k-points): 10 to 12 s each on 16 vCPUs (AMD EPYC), summing to 34 s.", "Together these used 29 vCPU-minutes."]}}